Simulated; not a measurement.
{"formula": "In4CrCl6", "space_group": "P4/mnc", "property": "altermagnetism and spin splitting", "method": {"name": "r²SCAN+U+rVV10 (U = 1 eV on Cr)", "program": "dft", "known_error": "Its classing of a given order agreed with a second analysis for all 137 antiferromagnets in our tests, and r²SCAN overstated the largest splitting by 40% in the one metal that we set against photoemission (Yang et al., arXiv:2405.12575)."}, "notes": ["These values belong to the calculated collinear order, which may well not be the real one, and another order would have others.", "In the calculated order, spins are opposed in all of the Cr–Cr pairs at 7.27 Å and in none at 8.24 Å. The real crystal's pattern can be another.", "The remaining notes are on the crystal's structure and ground state.", "In our tests on five chlorides and bromides, the gap in r²SCAN with a U was up to 1.5 eV too narrow.", "r²SCAN+U+rVV10 can choose the wrong magnetic order, or give one to a crystal that really has none."], "caution": "Some of these results are doubtful; see the notes after them.", "values": {"is_altermagnet": true, "largest_spin_moment_within_a_sphere_μB": 3.44, "wave_type": "g", "mean_splitting_in_the_top_1_eV_of_filled_states_eV": 0.014, "mean_splitting_in_the_bottom_1_eV_of_empty_states_eV": 0.001, "largest_splitting_in_those_filled_states_eV": 0.087, "is_clearly_below_other_sorts_of_order": false, "best_other_order_less_best_altermagnet_meV_per_magnetic_atom": -0.1}, "structure": {"cell": {"a": 8.236, "c": 8.715}, "sites": [["In", "8g", 0.1442, 0.6442, 0.25], ["Cr", "2a", 0, 0, 0], ["Cl", "4e", 0, 0, 0.2734], ["Cl", "8h", 0.1492, 0.2806, 0]], "relaxed_in": "r²SCAN+U+rVV10 (U = 1 eV on Cr)", "starting_structure": "a calculated one from the Alexandria database"}, "ground_state": {"method": "r²SCAN+U+rVV10", "program": "dft", "energy_above_hull_meV_per_atom": 17, "magnetic_order": "antiferromagnetic"}, "notes_on_the_results": {"notes": ["It is an altermagnet, of g-wave type. No translation or inversion takes one spin's atoms to the other's, but a twofold rotation does. So the two spins' bands are split, with a sign that changes across four surfaces through Γ. Of the orders that were searched, the best that isn't an altermagnet lies within 0.5 meV per Cr of it, which is too close to rank. That compares the best order of each sort on the structure and k-points of the search's rougher runs, and so leaves out what each gains by relaxing. An order that alternates from cell to cell is no altermagnet. For each of the 5 distinct ways to double the cell, the one that is most like this order was also run, with no atom moved from this order's own relaxed structure. The lowest of those, which alternates across the (111) planes, lies within 0.5 meV per Cr of it, which is too close to rank. The energy that is given for the best other order counts the lowest of the doubled cells too.", "The splittings leave out spin–orbit coupling, and are between each band and the same band of the other spin at its k-point. A mean splitting is over a mesh of 251 k-points that is skewed to keep off the planes where symmetry allows no splitting. The largest splitting found in the top 1 eV of the filled states is 0.087 eV, between −0.97 and −0.88 eV from the valence top, at a point near k = (0.3, 0.2, 0). Bands are paired in order of energy, which understates a splitting where they cross. Here k is in the reciprocal axes of the conventional cell.", "The remaining notes are on the crystal's structure and ground state.", "The spins lie 7.3 Å or more apart and hardly couple, so they would be paramagnetic at all but the lowest temperatures."]}, "run_times": {"this_property": ["r²SCAN+U+rVV10 single point with band energies (22 atoms, 5×5×5 k-mesh, bands at 125 k-points, spin-polarised): 93 s on 16 vCPUs (Intel Xeon).", "r²SCAN+U+rVV10 single point, 6 runs (spin-polarised): from 13 s (22 atoms, 32 k-points) to 29 s (44 atoms, 16 k-points) on 16 vCPUs, summing to 2.1 min.", "Together these used 59 vCPU-minutes."]}}